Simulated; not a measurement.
{"formula": "Ba3Ir2NbO9", "space_group": "P6_3/mmc", "property": "refractive index and optical absorption", "method": {"name": "r²SCAN by independent particles, moved to HSE06's gap, without excitons, local fields, phonons or spin–orbit coupling", "program": "dft", "known_error": "In our test on PbTe, whose gap spin–orbit coupling nearly closes, this method falsely made it a solar cell of 28% efficiency."}, "notes": ["Spin–orbit coupling, which is left out, may change the gap and this spectrum.", "The onsets share the error of HSE06's gap. We have no test on such magnets, and in our tests on 44 magnetic insulators of 3d metals HSE06 missed the measured gap by 0.7 eV on average.", "The remaining notes are on the crystal's structure and ground state.", "The ground state's band edges weren't searched for again with spin–orbit coupling, so its gap with that may be too wide. The ground state's two gaps alone don't show whether spin–orbit coupling has inverted the bands.", "With spin–orbit coupling a gap in r²SCAN is usually too narrow, unless the bands are inverted, so it needn't be nearer the real one than the gap without.", "r²SCAN can choose the wrong magnetic order, or give one to a crystal that really has none."], "caution": "Some of these results are doubtful; see the notes after them.", "values": {"refractive_index_at_long_wavelengths": 2.62, "electronic_permittivity": 6.89, "refractive_index_at_589_nm": 2.65, "refractive_index_at_589_nm_by_polarisation": {"across c": 2.4, "along c": 3.13}, "birefringence_at_long_wavelengths": 0.482, "birefringence_at_589_nm": 0.764, "abbe_number": null, "onset_of_direct_absorption_at_1_per_μm_eV": 1.27, "onset_above_band_gap_eV": 0.2, "onset_of_direct_absorption_at_10_per_μm_eV": 1.58, "direct_absorption_at_589_nm_per_μm": 7.3, "efficiency_of_an_ideal_solar_cell_0.5_μm_thick_by_direct_absorption_percent": 27.2}, "structure": {"cell": {"a": 5.756, "c": 14.358}, "sites": [["Ba", "2b", 0, 0, 0.25], ["Ba", "4f", "1/3", "2/3", 0.0958], ["Ir", "4f", "1/3", "2/3", 0.659], ["Nb", "2a", 0, 0, 0], ["O", "6h", 0.5101, 0.0202, 0.25], ["O", "12k", 0.1638, 0.3276, 0.579]], "relaxed_in": "r²SCAN", "starting_structure": "a guess, made by putting other elements into another crystal's structure, and relaxing or resizing it with learned potentials"}, "ground_state": {"method": "r²SCAN", "program": "dft", "energy_above_hull_meV_per_atom": 5, "magnetic_order": "antiferromagnetic"}, "notes_on_the_results": {"notes": ["Spin–orbit coupling takes much of r²SCAN's gap, so this spectrum, which lacks it, may be far from the real one.", "Every transition is moved up by 0.88 eV, which makes the least direct gap 1.12 eV, as in HSE06. The band gap in HSE06 is 1.08 eV, and without phonons nothing is absorbed between the two.", "The transition across r²SCAN's least direct gap is forbidden or nearly so: its Kane energy 2|p|²/m is under 0.01 eV. The first transition at that point whose mean Kane energy is 1 eV or more lies 2.73 eV higher.", "Some polarisation reaches 1 per μm at 1.22 eV, and at 1.41 eV all of them do, a spread of 0.19 eV. By axis, it is first reached at 1.34 eV across c and 1.25 eV along c.", "Up to 8 eV, the mean ε₂, smoothed by 0.1 eV, has 5 peaks, of which the lowest in energy and the most prominent are 5.5 at 1.7 eV, 3.1 at 2.3 eV, 5.3 at 3.8 eV and 8.3 at 6.5 eV.", "Light of 589 nm lies above the direct gap, so the index there is the real part of a complex one, which we haven't tested and which can change fast with the wavelength. The mean index rises by 0.1549 from 656 to 486 nm, for an Abbe number of 10.7, which doesn't count, since the crystal absorbs at or near those wavelengths.", "Sunlight (AM1.5G) offers 44.7 mA/cm² above the band gap of 1.08 eV, of which a film 500 nm thick on a mirror, with no reflection at its front, absorbs 37.8. With only the radiative loss of a perfect absorber with that gap, a film's efficiency would be 27.2%. That is as uncertain as the absorption near the edge.", "The shift exceeds the gap that it corrects, so the strength of the absorption near the edge is uncertain. Where that absorption is strong, the index is uncertain too, even at long wavelengths. In a magnet one shift for all transitions is crude, and those within an ion's own shell, which colour many such crystals, are missing. If p, d or f levels of Ir form a band edge, spin–orbit coupling mixes them, which can brighten a weak or forbidden transition, though not one that parity forbids, and can shrink the spread between polarisations.", "The order of its spins splits polarisations that the given structure makes alike, so the spread of the onsets is unsure, and the birefringence may owe something to that order.", "HSE06 can hold up moments and open a false gap in a compound of a 4d or 5d metal that is really a metal, as many ruthenates and molybdates are.", "The remaining notes are on the crystal's structure and ground state.", "The crystal's relaxation began in space group C2/c with 30 atoms in the primitive cell, and ended within 0.03 Å of the higher symmetry of space group P6_3/mmc.", "In r²SCAN, a gap as narrow as this crystal's is often half the real one, or less.", "Spin–orbit coupling takes the ground state's largest spin moment from 0.28 to 0.17 μB."]}, "run_times": {"this_property": ["HSE06 single point with band energies (60 atoms, 8 k-points, bands at 5 k-points, spin-polarised): 2.6 min on 32 vCPUs (AMD EPYC).", "r²SCAN single point with independent-particle optics (60 atoms, 120 k-points, 30-point k-mesh for the optics, 559 bands, k·p interpolation between the k-points, spin-polarised): 6.5 min on 16 vCPUs (AMD EPYC).", "r²SCAN single point with independent-particle optics (60 atoms, 120 k-points, 1 k-point for the optics, 188 empty bands, spin-polarised): 8.2 min on 16 vCPUs (AMD EPYC).", "Together these used 5.3 vCPU-hours."]}}